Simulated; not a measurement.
{"formula": "InAs", "space_group": "F-43m", "property": "point defect", "of": {"defect": "Se on As's site"}, "method": {"name": "r²SCAN+rVV10 supercell at one k-point, searched from several starting structures in PBEsol, corrected for its size, and set against HSE06's band edges, with the energies of the states that are stable or nearly so from a larger supercell of 128 atoms", "program": "VASP 6.6.1, with our DFT code for the band edges and the permittivity, and pydefect 0.10.1 for the correction", "known_error": "Twenty donors' levels were 0.15 eV from measured ones on average, but the seven deeper than 0.1 eV were 0.4 off and the worst 1.4; formation energies were 0.5 eV off for Schottky and Frenkel pairs, nearly all in halides, and a like calculation of neutral oxygen vacancies was 0.8 eV off; those tests had no larger supercell."}, "caution": "Some of these results are doubtful; see the notes after them.", "values": {"host_band_gap_eV": 0.43, "stable_charges": [1, 0], "further_charges_may_be_stable": true, "transition_levels": [{"charges": "+1/0", "above_valence_band_eV": 0.42, "below_conduction_band_eV": 0.0, "kind": "shallow donor"}], "formation_energy_with_fermi_level_at_valence_band_top_eV": {"+1": -0.48, "0": -0.05}, "formation_energy_with_fermi_level_in_mid_gap_eV": -0.26, "growth_for_these_energies": {"favours_the_defect": "most", "chemical_potentials_from_elements_at_0_K_eV": {"Se": -1.31, "As": -0.72}, "in_equilibrium_with": ["solid InSe from the Materials Project"]}}, "structure": {"cell": {"a": 6.082}, "sites": [["In", "4a", 0, 0, 0], ["As", "4c", 0.25, 0.25, 0.25]], "relaxed_in": "r²SCAN+rVV10", "starting_structure": "a measured one from the Crystallography Open Database"}, "ground_state": {"method": "r²SCAN+rVV10", "program": "our DFT code", "energy_above_hull_meV_per_atom": 0, "magnetic_order": "none"}, "notes_on_the_results": {"notes": ["Charges from +1 to −1 were calculated, in a supercell of 54 atoms whose images lie 12.9 Å apart. There, at one mean-value k-point, away from Γ, VASP relaxed seven defect structures with PBEsol, and then, with r²SCAN+rVV10, the best at each charge that the defect held. A relaxation stops, often at its first step in the second functional, once it is predicted to gain under 4 meV more in the first or 8 meV in the second, and that gain is counted. One that runs out of steps may have up to 50 meV left. The size correction (after Kumagai and Oba) uses a static permittivity of 14.9, from our DFT code's perturbation theory with r²SCAN. That functional gives this crystal a direct gap of only 0.15 eV, so the permittivity is a rough one, from a coarse k-mesh that avoids the points of high symmetry.", "Aligned by the mean electrostatic potential, HSE06's valence-band top lies 0.14 eV below r²SCAN+rVV10's, and its conduction-band bottom 0.16 eV above r²SCAN+rVV10's, whose gap is 0.13 eV with the supercell's settings. Unless it is said below, a deep level stays put while those edges move, so its depth changes by that edge's shift.", "With r²SCAN+rVV10, VASP also relaxed the states that are stable or nearly so in a larger supercell, of 128 atoms whose images lie 17.2 Å apart, and corrected them likewise. That changed their energies by −0.01 eV at +1. The results include those changes, while the structures and any other state's energy are the first cell's. Counting from the valence-band top, the first cell alone gave (+1/0) shallow, under 0.01 eV from the conduction-band bottom by a hydrogen-like model.", "The level (+1/0) is shallow: no deeper state of its electron was found by a search that began in PBEsol, and a hydrogen-like model with a calculated band mass of 0.046 free-electron masses binds it by under 0.01 eV.", "At a charge of +1, it has 4 In at 2.72 to 2.76 Å, where As had 4 In at 2.63 Å.", "With the Fermi level at the valence-band top, the formation energy is 2.91 eV at a charge of −1. By these runs that charge is never stable, and in a larger cell the defect may not keep it.", "When neutral it costs about nothing, so it mixes freely with the host.", "A DX centre isn't ruled out, since the search has missed that deep state of charge −1 in other such donors. With so narrow a gap in r²SCAN the bands are far from parabolic, so the band mass is rough, and so is a shallow level's depth. Only the nearest neighbours are listed, so longer bonds may be left out.", "The remaining notes are on the crystal's structure and ground state.", "In r²SCAN+rVV10, a gap as narrow as this crystal's is often half the real one, or less."]}, "run_times": {"this_property": ["Our DFT code, r²SCAN single point, 2 runs (2 atoms): 2 s (6×6×6 k-mesh) and 6 s (9×9×9 k-mesh) on 4 vCPUs (AMD EPYC 9R45).", "Our DFT code, r²SCAN single point with band energies, 4 runs (2 atoms, 7×7×7 k-mesh): from 3 s (bands at 2 k-points) to 5 s (bands at 4 k-points) on 4 vCPUs, summing to 16 s.", "Our DFT code, HSE06 single point with band energies, 2 runs (2 atoms, 7×7×7 k-mesh): 5 s (bands at 1 k-point) and 17 s (bands at 2 k-points) on 16 vCPUs (AMD EPYC).", "Our DFT code, r²SCAN DFPT permittivity and Born charges with their ground state (2 atoms, 5×5×5 k-mesh): 16 s on 4 vCPUs (Intel Xeon Platinum 8488C).", "Our DFT code, r²SCAN DFPT Γ-point phonons with their ground state (2 atoms, 5×5×5 k-mesh): 31 s on 4 vCPUs (Intel Xeon Platinum 8259CL).", "pydefect, finite-size charge corrections, 8 runs: 2 to 3 s each on 4 vCPUs (AMD EPYC), summing to 17 s.", "Its runs, timed or not, include those on the perfect crystal, and any on an element, but not those behind its hull of competing phases."]}}